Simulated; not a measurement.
{"formula": "LiMnAs", "space_group": "P4/nmm", "property": "infrared spectrum", "method": {"name": "r²SCAN, from the harmonic vibrations at Γ and the Born charges, with those charges from Berry phases, and with the electronic permittivity in HSE06", "program": "dft", "known_error": "In our tests of r²SCAN on 200 measured infrared and Raman lines of 41 crystals, half of the frequencies were within 1.6% and nine in ten within 7%, soft ones worst, but no intensity was compared with a measurement; none of those tests was on a magnet."}, "notes": ["In our tests HSE06's electronic permittivity was 5% below the measured one in MnO, and 7 to 25% below PBEsol+U's in four oxides.", "Only a few kinds of bond are examined in naming a mode's motion, so it may also stretch others.", "The lines are at their harmonic, transverse frequencies. Stability away from Γ wasn't calculated. Intensities are areas, averaged over directions and for a mole of the formula as it's written. A relative one has the largest as 100, and is null where symmetry forbids the line. Brackets give the direction of the field that is absorbed. Only the main shares of the kinetic energy are given.", "The remaining notes are on the crystal's structure and ground state.", "r²SCAN can choose the wrong magnetic order, or give one to a crystal that really has none."], "caution": "The crystal's structure or ground state is in some doubt; see the notes after the results.", "values": {"infrared_active_lines": 4, "strongest_line_cm-1": 258, "its_intensity_km_per_mol": 421, "total_intensity_km_per_mol": 817, "highest_polar_longitudinal_frequency_cm-1": 409, "lines": [{"frequency_cm-1": 115, "symmetry": "Eg", "relative_intensity": null, "raman_active": true, "kinetic_energy": "As 67%, Mn 32%"}, {"frequency_cm-1": 152, "symmetry": "B1g", "relative_intensity": null, "raman_active": true, "kinetic_energy": "Mn 96%", "motion": "stretches Mn–As"}, {"frequency_cm-1": 183, "symmetry": "A1g", "relative_intensity": null, "raman_active": true, "kinetic_energy": "As 100%"}, {"frequency_cm-1": 189, "symmetry": "Eu (⊥ c)", "relative_intensity": 6, "raman_active": false, "kinetic_energy": "Mn 53%, Li 24%, As 22%", "motion": "stretches Mn–As"}, {"frequency_cm-1": 215, "symmetry": "Eg", "relative_intensity": null, "raman_active": true, "kinetic_energy": "Mn 68%, As 31%", "motion": "stretches Mn–As"}, {"frequency_cm-1": 239, "symmetry": "A2u (∥ c)", "relative_intensity": 19, "raman_active": false, "kinetic_energy": "Mn 54%, As 45%", "motion": "stretches Mn–As"}, {"frequency_cm-1": 258, "symmetry": "Eu (⊥ c)", "relative_intensity": 100, "raman_active": false, "kinetic_energy": "Li 70%, As 23%", "motion": "stretches Li–As"}, {"frequency_cm-1": 304, "symmetry": "B1g", "relative_intensity": null, "raman_active": true, "kinetic_energy": "Li 96%", "motion": "stretches Li–As"}, {"frequency_cm-1": 343, "symmetry": "Eg", "relative_intensity": null, "raman_active": true, "kinetic_energy": "Li 97%", "motion": "stretches Li–As"}, {"frequency_cm-1": 353, "symmetry": "A2u (∥ c)", "relative_intensity": 69, "raman_active": false, "kinetic_energy": "Li 93%", "motion": "stretches Li–As"}]}, "structure": {"origin_choice": 2, "cell": {"a": 4.218, "c": 6.122}, "sites": [["Li", "2a", 0.75, 0.25, 0], ["Mn", "2b", 0.75, 0.25, 0.5], ["As", "2c", 0.25, 0.25, 0.2617]], "relaxed_in": "r²SCAN", "starting_structure": "a measured one from the Crystallography Open Database"}, "ground_state": {"method": "r²SCAN", "program": "dft", "energy_above_hull_meV_per_atom": 0, "magnetic_order": "antiferromagnetic"}, "notes_on_the_results": {"notes": ["By symmetry, the optical modes are A1g + 2B1g + 3Eg, seen in Raman spectra alone; and 2A2u + 2Eu, seen in infrared spectra alone.", "The Born charges, as means over directions and each element's atoms, are 1.08 for Li, 1.19 for Mn and −2.27 for As. A line's dipole needn't follow from the mean Born charges, since their principal values run from 0.88 to 1.49 for Li and from 0.54 to 1.52 for Mn.", "The remaining notes are on the crystal's structure and ground state.", "Without a U, the gap in r²SCAN of a compound with moments on an open d shell can be several times too narrow."]}, "run_times": {"this_property": ["r²SCAN finite-difference Γ-point phonons with their ground state (12 atoms, 128 k-points, spin-polarised): 98 s on 16 vCPUs (Intel Xeon).", "r²SCAN single point with Berry-phase polarisation (12 atoms, 243 k-points, spin-polarised): 16 s on 4 vCPUs (Intel Xeon).", "r²SCAN single point with Berry-phase polarisation, 7 runs (12 atoms, 243 k-points, spin-polarised): 21 to 55 s each on 16 vCPUs (Intel Xeon), summing to 3.6 min.", "HSE06 single point (12 atoms, 36 k-points, spin-polarised): 29 s on 16 vCPUs (Intel Xeon).", "HSE06 DFPT permittivity and Born charges with their ground state (12 atoms, 36 k-points, further k-points of its own for the field's response, spin-polarised): 4.7 min on 32 vCPUs (Intel Xeon).", "Together these used 4.0 vCPU-hours."]}}